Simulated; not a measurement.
{"formula": "Y2PdSn6", "space_group": "Cmmm", "property": "optical response and colour of a metal", "method": {"name": "r²SCAN", "program": "dft", "known_error": "In our tests on 21 metals, its reflectance near 633 nm missed the measured one by 4 percentage points in the median, but by 19 to 28 in copper, TiN and AuAl₂, and in an earlier test by 38 in VN."}, "notes": ["The spectrum is that of independent particles, without local fields or spin–orbit coupling. The free electrons' damping isn't calculated, but taken as 0.1 eV. The transitions between bands are smeared by 0.1 eV, and their lifetimes, which would smooth peaks and dips, are left out.", "A reflectance is a flat surface's at normal incidence, and the colour is that of its mirror reflection in daylight. They and ε are means over polarisations. The film is free-standing and has that mean ε, and the sunlight is AM1.5G. The sphere is far smaller than the wavelength, and a value for a range is a mean over photon energy.", "The lowest plasmon is taken as the first energy at which ε₁ rises through zero with an ε₂ under 2, or under 5 if that zero is sharp. The strongest peak of energy loss can lie far higher. Over 8 eV ε₁ often grazes zero, so the plasmon can be many eV wide, and another zero could have counted. Its energy hasn't been tested against measurement."], "structure": {"cell": {"a": 4.376, "b": 23.092, "c": 4.454}, "sites": [["Y", "4i", 0, 0.1779, 0], ["Pd", "2c", 0.5, 0, 0.5], ["Sn", "4i", 0, 0.4283, 0], ["Sn", "4j", 0, 0.0736, 0.5], ["Sn", "4j", 0, 0.2932, 0.5]], "relaxed_in": "r²SCAN", "starting_structure": "a calculated one from the Open Quantum Materials Database"}, "values": {"unscreened_plasma_energy_of_free_electrons_eV": 4.52, "least_unscreened_plasma_energy_over_polarisations_eV": 2.96, "polarisation_of_plasmon_and_onset": "along a", "lowest_plasmon_eV": 13.89, "interband_onset_eV": null, "reflectance_percent": {"450 nm": 56, "550 nm": 59, "633 nm": 63, "650 nm": 64}, "permittivity_at_633_nm": {"ε1": -7.4, "ε2": 22}, "interband_ε2": {"0.5 eV": 75, "0.75 eV": 49, "1 eV": 32, "1.25 eV": 32, "1.5 eV": 34, "2 eV": 21, "3 eV": 16, "5 eV": 6.9}, "plasmonic_quality_−ε1/ε2_at_633_nm": 0.33, "colour_CIELAB": {"L*": 81, "a*": 1, "b*": 3, "C*": 3}, "sunlight_absorbed_by_an_opaque_piece_percent": 36, "daylight_through_a_10_nm_film_percent": 21, "width_of_hyperbolic_range_eV": 0.0, "absorption_of_a_small_sphere_in_water_um2_per_um3": {"400 to 700 nm": 15, "700 to 1350 nm": 4.1}, "mean_interband_ε2_from_800_to_2500_nm": 41}, "ground_state": {"method": "r²SCAN", "program": "dft", "energy_above_hull_meV_per_atom": 0, "magnetic_order": "none"}, "notes_on_the_results": {"notes": ["The free electrons' plasma energy is 4.52 eV (5.5 along a, 3.0 along b and 4.7 along c). The plasmon is given for light polarised along a, where the crystal conducts best. With the transitions between bands, the lowest plasmon lies at 13.89 eV, where that polarisation's ε₁ rises through zero and ε₂, with the free electrons' part, is 0.30.", "For light polarised along a, the ε₂ of the transitions between bands is already over 1 at 0.3 eV, the lowest energy that is looked at, so no onset is given. A clear window, in which it stays under 1 just above the plasmon, is looked for only where the plasmon lies under 5 eV.", "At 633 nm, depending on the polarisation, it reflects 66% along a, 61% along b and 62% along c, a contrast of 6 points by the unrounded values.", "The absorption of a small sphere of it in water has no strong, clear peak between 0.5 and 5 eV, but rises to 75 μm² per μm³ by 5 eV. The sphere's plasmon needs ε₁ near −3.5 and a small ε₂.", "From 0.96 eV to 1.68 eV, ε₁ is negative for one polarisation and positive for another, and that is the widest of several such stretches. But to count as hyperbolic it has to be larger in size than ε₂ in both, and no such range is 0.05 eV wide. Within that stretch it comes nearest at 1.18 eV, where ε is −9.9 + 32i along a, 9.5 + 31i along b and −8.3 + 34i along c."]}, "run_times": {"this_property": ["r²SCAN single point with independent-particle optics (9 atoms, 280 k-points, 141 bands, k·p interpolation between the k-points): 2.7 min on 4 vCPUs (AMD EPYC)."]}}